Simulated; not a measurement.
{"formula": "AgPtAuF6", "space_group": "P-31c", "property": "orbital make-up of the electronic states", "method": {"name": "r²SCAN, with Löwdin's projections of the states", "program": "our DFT code", "known_error": "In our tests on 61 crystals, our DFT code and VASP agreed within 0.05 eV on a centre and 1 point on a share nine times in ten, but another choice of orbitals often changes a share by 10 to 60% of itself, and typically moves a centre by 0.1 eV, or by 0.3 for an early metal's d and 0.7 for a metal's p."}, "notes": ["Our DFT code projects the states on free atoms' orbitals, made orthogonal by Löwdin's method, and our own script averages over energy, so counts and shares are approximate.", "A shell's centre is the mean energy of the middle 80% of its filled states, over all its element's atoms, and its marks are the means around their 10% and 90% points. Its count includes its share of the bonds, so a formally empty shell has one too.", "What a shell has below the lowest energy that is counted, as in the 2s bands of N, O and F, is left out, so its count can be short.", "Energies are from the valence-band top, and states are counted down to −12 eV. A shell may have gaps between its marks, so its centre is a mean and needn't be a level. Weight in a distant band can pull a mark far out, and the centre too.", "The shares of the highest filled and the lowest empty state are means over any states that are degenerate with them. Those within 0.3 eV can differ, since a flatter band nearby can outweigh that state.", "The rest of the states lies in shells that aren't named, such as most elements' outer s, or in no orbital, as between the atoms. At the lowest empty state it is so large that the named shells are a poor description. Most metals' empty p shells aren't projected on, so their neighbours' counts and shares take in part of that weight.", "These states are calculated without spin–orbit coupling, which would split Au 5d and Pt 5d.", "The remaining notes are on the crystal's structure and ground state.", "r²SCAN puts Cu's and Ag's filled d levels too high, so such a compound's gap is typically 1 to 2 eV too narrow, and can close.", "With spin–orbit coupling a gap in r²SCAN is usually too narrow, so it needn't be nearer the real one than the gap without."], "structure": {"cell": {"a": 6.089, "c": 8.23}, "sites": [["Ag", "2c", "1/3", "2/3", 0.25], ["Pt", "2d", "2/3", "1/3", 0.25], ["Au", "2b", 0, 0, 0], ["F", "12i", 0.0604, 0.3932, 0.6245]], "relaxed_in": "r²SCAN", "starting_structure": "a calculated one from the Alexandria database"}, "values": {"filled_shells": {"Ag 4d": {"electrons_per_atom": 9.9, "centre_eV": -1.21, "lower_mark_eV": -2.5, "upper_mark_eV": -0.7}, "Pt 5d": {"electrons_per_atom": 7.4, "centre_eV": -4.13, "lower_mark_eV": -7.5, "upper_mark_eV": -1.2}, "Au 5d": {"electrons_per_atom": 9.8, "centre_eV": -0.96, "lower_mark_eV": -2.7, "upper_mark_eV": -0.2}, "F 2p": {"electrons_per_atom": 5.6, "centre_eV": -4.82, "lower_mark_eV": -7.1, "upper_mark_eV": -2.3}}, "shares_within_0.3_eV_of_the_valence_band_top_percent": {"Au 5d": 67, "F 2p": 19, "Ag 4d": 6, "Pt 5d": 5, "the rest": 2}, "shares_within_0.3_eV_of_the_conduction_band_bottom_percent": {"Pt 5d": 39, "F 2p": 24, "Ag 4d": 2, "Au 5d": 1, "the rest": 35}, "shares_of_the_highest_filled_state_percent": {"Au 5d": 61, "F 2p": 23, "Ag 4d": 8, "Pt 5d": 7, "the rest": 1}, "shares_of_the_lowest_empty_state_percent": {"F 2p": 2, "Au 5d": 2, "the rest": 95}}, "ground_state": {"method": "r²SCAN", "program": "our DFT code", "energy_above_hull_meV_per_atom": 93, "magnetic_order": "none"}, "run_times": {"this_property": ["Our DFT code, r²SCAN single point with density of states (18 atoms, 75 k-points, 847-point k-mesh for the density of states): 16 s on 16 vCPUs (AMD EPYC)."]}}